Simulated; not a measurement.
{"material": "amorphous SiO₂/largely crystalline HfO₂ with an oxide layer of Hg, at 3.6×10¹⁴ cations/cm²", "family": "thinner and thicker dipole layers between amorphous silica and largely crystalline hafnia", "design": {"dopant": "Hg", "codopant": null, "share": 50, "cations": 4}, "added_cations_1e14_per_cm2": {"Hg": 3.63}, "method": "Learned potentials made this structure. NEP89 quenched the two films, and PET-MAD relaxed them, and then, with every mass set to 25 u, melted the middle of the stack at 5000 K, held it at 3200 K for 4.5 ps, cooled it to 1400 K in 9 ps and then to 100 K, and relaxed it. r²SCAN at 500 eV (PAW, Γ point, dipole correction) then relaxed it for up to 12 steps, towards 0.12 eV/Å. Atoms tagged 0 stayed where the potentials put them, and those tagged 2 moved as one body. The undoped stacks' and crystalline oxides' values were calculated beforehand in the DFT code, with the same PAW files. A threshold shift is the vacuum step of a blank, which is the same stack with a layer of HfO₂, less this stack's. The blank's layer has as many cations as this one. What HSE06 adds to the blank is taken from a blank with eight. No cell was tested for whether bonds still join the silica to the hafnia.", "check_against_measurements": "At this dose the method failed its check. With La, Al and Y, mean shifts from the blank were 0.165 V off, where predicting no shift gives 0.166, though the three came out in the measured order. From the stack with no layer, which wasn't the check's zero, they were 0.05 V off. The measured values were interpolated or scaled from other doses, and the other elements and quantities are unchecked at this one. No measured shift was compared for Hg.", "limits": "There is no silicon channel, gate metal or fixed charge, and the layer was put at the interface by hand. The potentials have no explicit long-range electrostatics. PET-MAD's energies favour large dipoles more than r²SCAN's do, so it probably exaggerates differences between layers. The slab's free faces can set its gap. The melt's height is fixed by an assumed volume for each oxide, which the added thickness mostly repeats.", "note": "This is one small glass. Its step scatters from glass to glass by 0.6 to 1.2 V, depending on the layer, so only the mean of many is a prediction. A state's shares are as the DFT code divides it among the atoms, and another division would give other shares.", "zero_of_the_shifts": "The blank only adds HfO₂ to HfO₂, which should shift nothing, yet its vacuum step lies 0.21 ± 0.05 V from that of the stack with no layer, for an unknown cause. So the zero of these shifts is unsure by about that much, and those from the blank were mostly more negative than the measured ones.", "threshold_shift_of_all_cells_V": {"mean": -0.625, "standard_error": 0.087, "cells": 96, "mean_from_the_stack_with_no_layer": -0.365}, "r2SCAN": {"vacuum_step_hafnia_less_silica_eV": 0.313, "slab_gap_eV": 0.408, "highest_filled_state_shares": {"Si": 0.0, "O": 0.94, "Hf": 0.05, "Hg": 0.01}, "lowest_empty_state_shares": {"Si": 0.0, "O": 0.55, "Hf": 0.03, "Hg": 0.42}, "threshold_shift_V": -1.969, "largest_force_left_eV_per_angstrom": 0.443, "dopants": {"Hg": {"effective_coordination_number": 4.27, "oxygen_bond_angstrom": 2.335, "share_of_its_oxygens_on_Si": 0.14, "share_of_its_oxygens_on_Hf": 0.93}}, "Si_O_Si_bridges": 47, "oxygens_on_one_Si": 2, "O_O_bonds": 0}, "structure_from_the_learned_potentials": {"cell_angstrom": [10.5, 10.5, 28.0], "elements": "Si O O Si O O Si O O O O O O O O O O O Si Si O Si O O O O Si Si O O Si O O Si Si O Si O Si Si O O O O Si Si O O O O O O O Si Si O O O Si Si Si O O Si O O O Si O O O Si O O O O Hf O O O O Hf O O O O Hf O O O O O O Hf O Hf O O Hf O O O O Hf Hf Hf Hf Hf O Hf Hf Hf Hf O Hf Hf Hf O Hf O O O O Hf O Hf O O O O O O O O O O Hf O O Hf O Hf O O O O Hg Hg Hg O O Hg", "tags": "00100110100011011001000010011011101100100111100001101101110010010111010111121121111211222212122221221222112121112122112211122111221212221122211211111111", "positions_angstrom": [[9.808, 4.388, 6.177], [6.827, 3.411, 7.971], [9.807, 6.367, 12.225], [0.954, 9.727, 6.625], [6.502, 7.398, 5.629], [4.748, 6.747, 10.185], [3.027, 4.519, 9.342], [2.878, 5.903, 8.533], [8.601, 7.344, 9.981], [0.759, 0.532, 5.639], [5.803, 4.938, 6.181], [9.678, 7.114, 7.633], [4.582, 6.03, 12.952], [1.817, 1.949, 11.579], [9.866, 4.404, 7.792], [2.976, 8.368, 9.283], [7.044, 0.409, 11.644], [4.779, 7.23, 7.466], [6.358, 0.833, 6.613], [8.45, 1.083, 11.094], [8.28, 4.0, 5.783], [10.03, 7.358, 6.07], [0.396, 3.266, 5.685], [7.738, 0.859, 7.512], [6.274, 4.389, 10.403], [0.888, 8.255, 5.944], [6.811, 3.658, 6.375], [9.998, 6.827, 10.684], [2.113, 9.892, 11.253], [4.859, 0.7, 7.329], [0.177, 4.136, 9.155], [2.712, 7.33, 11.707], [5.942, 2.708, 12.396], [3.263, 0.778, 7.763], [5.798, 3.356, 9.221], [3.207, 4.816, 10.935], [3.914, 7.117, 8.809], [10.159, 9.804, 7.647], [5.721, 1.375, 11.427], [6.037, 6.415, 6.824], [4.265, 3.652, 8.79], [0.022, 3.729, 12.641], [5.735, 1.858, 9.872], [1.712, 3.742, 8.9], [3.9, 6.207, 11.534], [0.844, 1.93, 6.49], [7.196, 6.24, 7.983], [6.655, 10.052, 5.632], [10.175, 5.834, 5.503], [9.776, 1.208, 12.044], [0.073, 5.52, 9.957], [2.39, 1.992, 7.053], [0.529, 8.045, 10.484], [2.81, 0.805, 10.953], [7.415, 8.677, 6.026], [6.131, 7.614, 15.021], [10.297, 2.935, 10.161], [3.095, 0.965, 9.37], [9.21, 0.554, 8.159], [8.287, 7.394, 8.401], [0.267, 2.471, 11.639], [6.299, 2.237, 5.768], [8.869, 8.301, 5.382], [2.095, 8.393, 10.668], [10.222, 1.77, 7.689], [8.004, 2.627, 10.9], [4.255, 0.787, 11.742], [7.053, 3.697, 11.65], [7.6, 8.695, 7.668], [8.941, 0.374, 9.732], [2.43, 9.941, 7.293], [9.507, 4.963, 13.04], [5.914, 4.619, 15.128], [9.806, 2.712, 18.68], [6.269, 2.695, 18.658], [6.28, 8.998, 22.607], [6.322, 4.145, 17.231], [4.633, 5.469, 17.107], [2.782, 9.001, 22.609], [9.855, 0.188, 18.948], [0.94, 5.458, 17.063], [9.787, 9.387, 17.371], [4.36, 0.08, 16.886], [4.526, 6.596, 20.605], [9.761, 7.987, 18.872], [2.788, 8.007, 18.856], [4.525, 2.598, 22.181], [9.778, 6.56, 22.566], [1.028, 9.32, 20.796], [2.778, 3.746, 22.618], [8.387, 8.084, 16.786], [6.276, 1.305, 22.552], [8.024, 5.444, 17.062], [2.779, 10.435, 21.075], [1.02, 1.35, 20.596], [6.28, 10.436, 21.079], [4.524, 1.345, 20.595], [8.05, 2.979, 16.876], [9.78, 10.44, 21.082], [9.78, 9.003, 22.613], [2.995, 4.914, 15.238], [4.529, 9.318, 20.79], [8.029, 1.349, 20.599], [4.53, 7.852, 22.185], [1.062, 1.619, 18.436], [7.985, 1.517, 18.401], [1.026, 2.598, 22.186], [4.604, 6.185, 15.068], [6.273, 3.747, 22.608], [0.994, 6.838, 18.504], [7.981, 6.892, 18.472], [9.746, 4.185, 17.28], [8.031, 7.852, 22.186], [6.218, 7.92, 18.479], [6.276, 5.186, 21.085], [2.777, 5.187, 21.091], [4.522, 6.892, 18.493], [9.762, 5.423, 18.957], [1.029, 7.854, 22.191], [9.776, 1.307, 22.556], [4.516, 2.934, 16.887], [2.743, 0.167, 18.941], [2.773, 2.687, 18.638], [9.778, 5.19, 21.092], [8.032, 6.598, 20.604], [2.752, 9.316, 17.322], [0.989, 8.257, 16.978], [6.278, 0.264, 18.966], [8.029, 4.072, 20.799], [8.032, 9.321, 20.793], [2.749, 5.454, 18.912], [2.779, 6.559, 22.562], [8.237, 0.202, 16.906], [2.774, 1.305, 22.547], [1.028, 4.073, 20.804], [6.282, 6.556, 22.556], [4.571, 1.48, 18.41], [1.139, 0.255, 16.832], [4.524, 4.069, 20.793], [8.026, 2.6, 22.186], [9.776, 3.749, 22.618], [2.714, 4.264, 17.182], [1.016, 2.99, 16.787], [1.024, 6.601, 20.608], [6.304, 5.416, 18.976], [3.893, 7.788, 16.516], [7.892, 6.592, 14.864], [6.312, 9.34, 16.541], [4.334, 3.067, 14.458], [9.487, 5.238, 14.613], [7.954, 4.619, 12.567], [2.327, 1.514, 15.19]]}, "structure_after_r2SCAN": {"cell_angstrom": [10.5, 10.5, 28.0], "elements": "Si O O Si O O Si O O O O O O O O O O O Si Si O Si O O O O Si Si O O Si O O Si Si O Si O Si Si O O O O Si Si O O O O O O O Si Si O O O Si Si Si O O Si O O O Si O O O Si O O O O Hf O O O O Hf O O O O Hf O O O O O O Hf O Hf O O Hf O O O O Hf Hf Hf Hf Hf O Hf Hf Hf Hf O Hf Hf Hf O Hf O O O O Hf O Hf O O O O O O O O O O Hf O O Hf O Hf O O O O Hg Hg Hg O O Hg", "tags": "00100110100011011001000010011011101100100111100001101101110010010111010111121121111211222212122221221222112121112122112211122111221212221122211211111111", "positions_angstrom": [[9.808, 4.388, 6.177], [6.827, 3.411, 7.971], [9.88, 6.379, 12.213], [0.954, 9.727, 6.625], [6.502, 7.398, 5.629], [4.785, 6.745, 10.134], [3.024, 4.515, 9.33], [2.878, 5.903, 8.533], [8.616, 7.342, 9.979], [0.759, 0.532, 5.639], [5.803, 4.938, 6.181], [9.678, 7.114, 7.633], [4.771, 6.101, 12.781], [1.844, 1.94, 11.566], [9.866, 4.404, 7.792], [2.989, 8.373, 9.282], [7.064, 0.415, 11.656], [4.779, 7.23, 7.466], [6.358, 0.833, 6.613], [8.472, 1.074, 11.093], [8.28, 4.0, 5.783], [10.03, 7.358, 6.07], [0.396, 3.266, 5.685], [7.738, 0.859, 7.512], [6.3, 4.395, 10.394], [0.888, 8.255, 5.944], [6.811, 3.658, 6.375], [10.025, 6.841, 10.668], [2.175, 9.875, 11.288], [4.859, 0.7, 7.329], [0.185, 4.144, 9.15], [2.725, 7.3, 11.677], [6.004, 2.736, 12.402], [3.263, 0.778, 7.763], [5.799, 3.362, 9.218], [3.24, 4.808, 10.921], [3.914, 7.117, 8.809], [10.159, 9.804, 7.647], [5.75, 1.374, 11.43], [6.037, 6.415, 6.824], [4.265, 3.652, 8.79], [0.112, 3.733, 12.612], [5.733, 1.873, 9.887], [1.715, 3.733, 8.893], [3.937, 6.218, 11.458], [0.844, 1.93, 6.49], [7.196, 6.24, 7.983], [6.655, 10.052, 5.632], [10.175, 5.834, 5.503], [9.796, 1.222, 12.034], [0.099, 5.535, 9.937], [2.39, 1.992, 7.053], [0.545, 8.069, 10.465], [2.837, 0.795, 10.956], [7.415, 8.677, 6.026], [6.295, 7.908, 14.611], [10.301, 2.941, 10.153], [3.113, 0.946, 9.374], [9.21, 0.554, 8.159], [8.287, 7.394, 8.401], [0.299, 2.467, 11.62], [6.299, 2.237, 5.768], [8.869, 8.301, 5.382], [2.112, 8.392, 10.665], [10.222, 1.77, 7.689], [8.009, 2.607, 10.858], [4.272, 0.838, 11.768], [7.127, 3.719, 11.611], [7.6, 8.695, 7.668], [8.949, 0.358, 9.732], [2.43, 9.941, 7.293], [9.604, 4.962, 13.007], [6.194, 5.006, 14.875], [10.0, 2.978, 18.209], [6.397, 2.944, 18.316], [6.427, 9.24, 22.231], [6.492, 4.416, 16.915], [4.718, 5.706, 16.761], [2.929, 9.242, 22.233], [9.996, 0.464, 18.566], [1.149, 5.654, 16.672], [9.944, 9.618, 17.017], [4.356, 0.396, 16.324], [4.674, 6.837, 20.229], [9.91, 8.252, 18.514], [2.945, 8.236, 18.473], [4.672, 2.839, 21.805], [9.925, 6.801, 22.19], [1.176, 9.561, 20.42], [2.925, 3.988, 22.243], [8.568, 8.302, 16.399], [6.423, 1.546, 22.176], [8.162, 5.704, 16.746], [2.926, 10.676, 20.7], [1.168, 1.591, 20.22], [6.428, 10.677, 20.703], [4.671, 1.586, 20.22], [8.166, 3.229, 16.515], [9.927, 10.681, 20.706], [9.927, 9.244, 22.238], [3.217, 4.937, 14.816], [4.676, 9.559, 20.414], [8.176, 1.59, 20.224], [4.677, 8.093, 21.81], [1.193, 1.836, 18.093], [8.149, 1.784, 18.021], [1.173, 2.839, 21.81], [4.819, 6.541, 14.82], [6.42, 3.988, 22.233], [1.132, 7.046, 18.146], [8.134, 7.159, 18.134], [9.881, 4.476, 16.818], [8.178, 8.093, 21.81], [6.349, 8.173, 18.01], [6.424, 5.428, 20.709], [2.924, 5.428, 20.716], [4.677, 7.128, 18.18], [9.932, 5.686, 18.538], [1.176, 8.095, 21.815], [9.924, 1.548, 22.181], [4.704, 3.141, 16.451], [2.938, 0.399, 18.542], [2.926, 2.929, 18.233], [9.926, 5.431, 20.716], [8.179, 6.839, 20.228], [2.858, 9.512, 16.947], [1.133, 8.45, 16.603], [6.378, 0.484, 18.501], [8.176, 4.313, 20.423], [8.18, 9.562, 20.418], [2.89, 5.694, 18.556], [2.926, 6.8, 22.186], [8.395, 0.451, 16.539], [2.922, 1.546, 22.171], [1.175, 4.314, 20.428], [6.429, 6.797, 22.181], [4.733, 1.699, 18.057], [1.268, 0.455, 16.506], [4.671, 4.31, 20.418], [8.174, 2.842, 21.81], [9.923, 3.99, 22.242], [2.876, 4.489, 16.874], [1.233, 3.154, 16.303], [1.172, 6.842, 20.232], [6.43, 5.694, 18.604], [4.014, 8.032, 16.088], [8.112, 6.864, 14.61], [6.505, 9.648, 16.13], [4.639, 3.528, 14.067], [9.616, 5.224, 14.572], [8.061, 4.614, 12.506], [2.747, 1.729, 15.18]]}, "run_times": ["melt and quench of 2 cells with the learned potential PET-MAD, 64 runs (152 atoms): 1,968 to 5,319 s each on 4 vCPUs (AMD EPYC, Intel Xeon).", "r²SCAN relaxation, 122 runs (152 atoms): 125 to 1,780 s each on 16 vCPUs (AMD EPYC, Intel Xeon).", "HSE06 single point, 4 runs (152 atoms): 335 to 426 s each on 16 vCPUs (AMD EPYC)."]}